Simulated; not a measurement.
{"formula": "Y3Pd12Sb", "space_group": "P4/mmm", "property": "relaxed structure and formation energy", "method": {"name": "r²SCAN", "program": "dft", "known_error": "On alloys and other crystals with few anions or none in our tests, it missed measured formation enthalpies by 0.05 eV per atom and volumes by 1.5% on average. Its competing phases and elements may have used any of our builds. Put on one zero, their energies agreed within 0.13 meV per atom in nine of ten, but about one magnetic run in fifty ended in another state."}, "notes": ["A learned potential took the relaxation's first steps, and DFT finished it. No distortion of lower symmetry was looked for, except any that an order of spins or orbitals brings, so the crystal may be unstable against one.", "The values with spin–orbit coupling rest on a further run, with no atom moved. All the others leave it out.", "The hull is built from a list of measured and predicted phases of these elements, in the same method. Most of those were relaxed by a learned potential and then loosely by DFT, which in a few left the potential's cell as it was.", "In our tests the cohesive energies of 22 transition metals missed by 0.4 eV per atom on average, and a compound carries its elements' errors in proportion.", "The states at the Fermi level are averaged over about 0.1 eV.", "A label such as Y1 counts that element's sites, in the structure's order.", "The formation energy is relative to hcp Y (ferromagnetic in r²SCAN, unlike the real metal; the moments lower that metal by about 40 meV per Y atom), fcc Pd (ferromagnetic in r²SCAN, unlike the real metal; the moments lower that metal by about 10 meV per Pd atom) and rhombohedral Sb.", "Our list of phases has no other structure of this formula, so none was compared."], "structure": {"cell": {"a": 4.087, "c": 16.209}, "sites": [["Y", "1a", 0, 0, 0], ["Y", "2g", 0, 0, 0.2505], ["Pd", "1c", 0.5, 0.5, 0], ["Pd", "1d", 0.5, 0.5, 0.5], ["Pd", "2h", 0.5, 0.5, 0.256], ["Pd", "4i", 0, 0.5, 0.1267], ["Pd", "4i", 0, 0.5, 0.3816], ["Sb", "1b", 0, 0, 0.5]], "relaxed_in": "r²SCAN", "before_relaxation": {"source": "a calculated one from the Alexandria database", "space_group": "P4/mmm", "cell": {"a": 4.122, "c": 16.395}, "sites": [["Y", "1a", 0, 0, 0], ["Y", "2g", 0, 0, 0.2501], ["Pd", "1c", 0.5, 0.5, 0], ["Pd", "1d", 0.5, 0.5, 0.5], ["Pd", "2h", 0.5, 0.5, 0.2562], ["Pd", "4i", 0, 0.5, 0.1267], ["Pd", "4i", 0, 0.5, 0.3818], ["Sb", "1b", 0, 0, 0.5]]}}, "values": {"formation_energy_eV_per_atom": -0.759, "energy_above_hull_meV_per_atom": 10, "cohesive_energy_eV_per_atom": 4.77, "band_gap_eV": 0.0, "states_at_fermi_level_per_eV_per_atom": 0.27, "unenhanced_sommerfeld_coefficient_mJ_per_K2_per_mol_of_atoms": 0.64, "density_g_per_cm3": 10.21, "volume_Å3_per_atom": 16.92, "magnetic_order": "none", "formation_energy_with_spin_orbit_eV_per_atom": -0.753, "band_gap_with_spin_orbit_eV": 0.0, "states_at_fermi_level_with_spin_orbit_per_eV_per_atom": 0.27, "dimensions_of_bonding": 3, "is_polar": false, "nearest_neighbours_Å": {"Pd–Pd": 2.8, "Pd–Sb": 2.8, "Y–Pd": 2.86}, "neighbours": {"Y1 and Y2": "12 Pd at 2.86 to 2.95 Å [cuboctahedron]", "Pd1, Pd3 and Pd4": "4 Y at 2.86 to 2.90 Å and 8 Pd at 2.89 to 2.93 Å [cuboctahedron]", "Pd2": "8 Pd at 2.80 Å and 4 Sb at 2.89 Å [cuboctahedron]", "Pd5": "8 Pd (2 at 2.80 and 6 at 2.89 Å), 2 Sb at 2.80 Å and 2 Y at 2.95 Å [cuboctahedron]", "Sb": "12 Pd (8 at 2.80 and 4 at 2.89 Å) [cuboctahedron]"}, "lowest_mixture_of_other_formulas": [{"formula": "YPd3", "space_group": "Pm-3m", "share_of_atoms": 0.75, "formation_energy_eV_per_atom": -0.883, "structure_is_from": "the Materials Project"}, {"formula": "Pd20Sb7", "space_group": "R-3", "share_of_atoms": 0.225, "formation_energy_eV_per_atom": -0.439, "structure_is_from": "the Materials Project"}, {"formula": "Pd5Sb", "space_group": "C2/m", "share_of_atoms": 0.025, "formation_energy_eV_per_atom": -0.315, "structure_is_by_analogy": true}], "energy_above_that_mixture_meV_per_atom": 10}, "notes_on_the_results": {"notes": ["The relaxed crystal is itself among the listed phases, one from Alexandria.", "No lower state came from starting with parallel spins."]}, "run_times": {"relaxation_and_ground_state": ["The learned potential PET-MAD, first guess at the structure, which DFT may not use (16 atoms): 16 s on 4 vCPUs (AMD EPYC).", "r²SCAN single point, 4 runs (16 atoms): from 16 s (144 k-points, light settings) to 32 s (144 k-points, spin-polarised, light settings) on 4 vCPUs, summing to 1.7 min.", "r²SCAN single point (16 atoms, 768 k-points): 29 s on 16 vCPUs (AMD EPYC).", "r²SCAN relaxation (16 atoms, 243 k-points, 5 steps): 12 s on 16 vCPUs (AMD EPYC).", "r²SCAN single point with band energies (16 atoms, 196 k-points, bands at 103 k-points): 18 s on 16 vCPUs (AMD EPYC).", "r²SCAN single point with density of states (16 atoms, 98 k-points, 784-point k-mesh for the density of states): 13 s on 16 vCPUs (AMD EPYC).", "r²SCAN+SOC single point with density of states (16 atoms, 98 k-points, 784-point k-mesh for the density of states): 84 s on 16 vCPUs (Intel Xeon).", "Together these used 49 vCPU-minutes."]}}